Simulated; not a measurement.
{"formula": "Zr2Cr2Ge2C", "space_group": "C2/m", "property": "magnetic ground state among collinear orders", "method": {"name": "r²SCAN", "program": "dft", "known_error": "On metals of V to Ni other than oxides and halides in our tests, it told rightly whether a magnet has a net moment or is an antiferromagnet in 82 of 96, made strong magnets' net moments 14% too large on average, and gave moments to 13 of 22 that have no magnetic order. Its competing phases and elements may have used any of our builds. Put on one zero, their energies agreed within 0.13 meV per atom in nine of ten, but about one magnetic run in fifty ended in another state."}, "notes": ["The moments are spins alone, and a site's is that within a sphere whose radius is about 0.4 of its atom's shortest bond.", "r²SCAN puts the magnetic metals Cr, Fe and Co too low in energy beside many of their compounds, so one that has been made can seem unstable, most of all where that element is among its competing phases.", "Plain r²SCAN's moments in the antiferromagnetic metals that we tested were about right where the measured ones are large, but 1 to 2 μB too high where those are about 2 μB or less. Plain r²SCAN also gives moments, small or large, to many metals that have no magnetic order."], "caution": "Some of these results are doubtful; see the notes after them.", "structure": {"cell": {"a": 10.486, "b": 3.656, "c": 6.685, "beta": 123.76}, "sites": [["Zr", "4i", 0.4395, 0, 0.7227], ["Cr", "4i", 0.206, 0, 0.0803], ["Ge", "4i", 0.1433, 0, 0.6558], ["C", "2a", 0, 0, 0]], "relaxed_in": "r²SCAN", "starting_structure": "a calculated one from the Alexandria database"}, "values": {"magnetic_order": "antiferromagnetic", "kind_of_order_is_decided_in_this_method": true, "net_moment_μB_per_formula_unit": 0.0, "site_moments_μB": {"Cr": [1.72, -1.72]}, "list_of_orders": [{"order": "the ground state's order (spins opposed in all of the Cr–Cr pairs at 2.53 Å, all at 3.74 Å, all at 5.45 Å and none at 5.49 Å)", "energy_meV_per_magnetic_atom": -91}, {"order": "spins opposed in all of the Cr–Cr pairs at 2.53 Å, none at 3.74 Å, none at 5.45 Å and all at 5.49 Å", "energy_meV_per_magnetic_atom": -84}, {"order": "spins opposed in all of the Cr–Cr pairs at 2.53 Å, none at 3.74 Å, all at 5.45 Å and all at 5.49 Å", "energy_meV_per_magnetic_atom": -81}, {"order": "spins opposed in all of the Cr–Cr pairs at 2.53 Å, all at 3.74 Å, none at 5.45 Å and none at 5.49 Å", "energy_meV_per_magnetic_atom": -77}, {"order": "parallel spins (0.8 μB on Cr)", "energy_meV_per_magnetic_atom": 0}]}, "ground_state": {"method": "r²SCAN", "program": "dft", "energy_above_hull_meV_per_atom": 69}, "notes_on_the_results": {"notes": ["By their coarse meshes of k-points, the list's energies can be several meV off.", "Spins are opposed in all of the Cr–Cr pairs at 2.54 Å and in none at 3.66 Å. The spins form alternating (1 0 −1) layers, 1.7 Å apart.", "This is the lowest state found from 19 collinear starts. The list's distances and energies, per Cr, are from rougher runs with fewer k-points, on the structure relaxed from parallel spins. With the two compared states relaxed and with the full k-points, this state lies 117 meV per Cr below parallel spins. The list leaves out further states, from −13.3 up."]}}